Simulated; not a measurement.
{"formula": "PbTe2", "space_group": "Pnnm", "property": "relaxed structure and formation energy", "method": {"name": "r²SCAN+rVV10", "program": "dft", "known_error": "On compounds with a large volume per atom in our tests, it missed measured formation enthalpies by 0.06 eV per atom and volumes by 1.7% on average. Its competing phases and elements may have used any of our builds. Put on one zero, their energies agreed within 0.13 meV per atom in nine of ten, but about one magnetic run in fifty ended in another state."}, "notes": ["A learned potential took the relaxation's first steps, and DFT finished it. No distortion of lower symmetry was looked for, except any that an order of spins or orbitals brings, so the crystal may be unstable against one.", "The hull is built from a list of measured and predicted phases of these elements, in the same method. Most of those were relaxed by a learned potential and then loosely by DFT, which in a few left the potential's cell as it was.", "Without spin–orbit coupling, which lowers free atoms of Tl, Pb, Bi and Po, the cohesive energy is too high.", "The formation energy is relative to fcc Pb and trigonal Te.", "Without spin–orbit coupling, the gap in r²SCAN+rVV10 of a compound of Pb, Bi or Po can be far wider than the real one, as it is in PbTe and Bi₂Te₃.", "With spin–orbit coupling a gap in r²SCAN+rVV10 is usually too narrow, so it needn't be nearer the real one than the gap without."], "caution": "Some of these results are doubtful; see the notes after them.", "values": {"formation_energy_eV_per_atom": -0.219, "energy_above_hull_meV_per_atom": 108, "cohesive_energy_eV_per_atom": 2.92, "band_gap_eV": 0.37, "gap_is_direct": false, "least_direct_gap_eV": 0.63, "density_g_per_cm3": 6.68, "volume_Å3_per_atom": 38.31, "magnetic_order": "none", "formation_energy_with_spin_orbit_eV_per_atom": -0.167, "band_gap_with_spin_orbit_eV": 0.0, "states_at_fermi_level_with_spin_orbit_per_eV_per_atom": null, "dimensions_of_bonding": 3, "is_polar": false, "nearest_neighbours_Å": {"Te–Te": 2.76, "Pb–Te": 3.22}, "neighbours": {"Pb": "6 Te (2 at 3.22 and 4 at 3.25 Å) [PbTe₆ octahedron, angles 86 to 94°]", "Te": "1 Te at 2.76 Å and 3 Pb (1 at 3.22 and 2 at 3.25 Å)"}, "lowest_mixture_of_other_formulas": [{"formula": "PbTe", "space_group": "Fm-3m", "share_of_atoms": 0.667, "formation_energy_eV_per_atom": -0.489, "structure_is_from": "the Materials Project"}, {"formula": "Te", "share_of_atoms": 0.333}], "energy_above_that_mixture_meV_per_atom": 108}, "structure": {"cell": {"a": 6.124, "b": 7.969, "c": 4.711}, "sites": [["Pb", "2a", 0, 0, 0], ["Te", "4g", 0.1666, 0.3838, 0]], "relaxed_in": "r²SCAN+rVV10", "before_relaxation": {"source": "a calculated one from the Alexandria database", "space_group": "Pnnm", "cell": {"a": 6.216, "b": 7.97, "c": 4.857}, "sites": [["Pb", "2a", 0, 0, 0], ["Te", "4g", 0.1713, 0.3883, 0]]}}, "notes_on_the_results": {"notes": ["The values with spin–orbit coupling rest on a further run, with no atom moved. All the others leave it out. In our tests on four compounds of Pb, formation energies lay 0.12 eV per atom below measured enthalpies on average without the coupling, and 0.03 below with it. Its states at the Fermi level have no value with spin–orbit coupling, since the mesh of k-points doesn't resolve so few.", "With a gap as narrow as this crystal's, r²SCAN+rVV10 can put the wrong valley lowest, as it does in Ge.", "In a separate calculation of its elastic constants at 0 K, a strain lowered the structure's energy, so it came out mechanically unstable. These values are for it undistorted.", "Through its 6 Te, Pb shares edges with 2 Pb, and corners with 8 Pb (Pb–Te–Pb 118°).", "Another structure of this formula, one built by analogy with a form of PbSe₂, in space group I4/mcm, lies 58 meV per atom below the crystal. That structure has a formation energy of −0.276 eV per atom and 33.0 Å³ per atom, and is listed with 6 atoms in its primitive cell. On its own mesh of k-points, that structure's gap is zero in r²SCAN+rVV10.", "No moments survive from a start with parallel spins.", "The band gap is indirect, from a point near k = (0, 0, 0.04) to a point near k = (0.44, 0, 0). The least direct gap lies at a point near k = (0.33, 0, 0.29). Here k is in the reciprocal axes of the conventional cell.", "With spin–orbit coupling any gap is at most 0.02 eV."]}, "run_times": {"relaxation_and_ground_state": ["The learned potential PET-MAD, first guess at the structure, which DFT may not use (6 atoms): 10 s on 4 vCPUs (Intel Xeon).", "r²SCAN+rVV10 single point, 4 runs (6 atoms): from 6 s (48 k-points, light settings) to 14 s (54 k-points, spin-polarised) on 4 vCPUs (AMD EPYC), summing to 36 s.", "r²SCAN+rVV10 relaxation (6 atoms, 72 k-points, 6 steps): 20 s on 4 vCPUs (AMD EPYC).", "r²SCAN+rVV10 relaxation (6 atoms, 168 k-points, 5 steps): 10 s on 16 vCPUs (AMD EPYC).", "r²SCAN+rVV10 single point with band energies (6 atoms, 96 k-points, bands at 117 k-points): 8 s on 16 vCPUs (AMD EPYC).", "r²SCAN+rVV10 single point with band energies, 2 runs (6 atoms, 96 k-points): 8 s (bands at 7 k-points) and 13 s (bands at 50 k-points) on 4 vCPUs (AMD EPYC).", "r²SCAN+rVV10+SOC single point with band energies (6 atoms, 48 k-points, bands at 15 k-points): 10 s on 16 vCPUs (AMD EPYC).", "r²SCAN+rVV10+SOC single point with density of states (6 atoms, 72 k-points, 576-point k-mesh for the density of states): 81 s on 16 vCPUs (Intel Xeon).", "Together these used 35 vCPU-minutes."]}}